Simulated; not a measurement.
{"formula": "FeAs4", "space_group": "C222_1", "property": "Bader charges", "method": {"name": "r²SCAN, with Bader's analysis of the density", "program": "our DFT code", "known_error": "In our tests on over 100 crystals, our DFT code's and VASP's mean charges of an element differed by 0.01 e in the median, and by about 0.3 e at most, in perchlorates, where our DFT code's match a calculation with all the electrons."}, "notes": ["Sites are numbered by element in the order of the structure's list, and are given only where an element's atoms differ by 0.05 e or more.", "A Bader charge is not an oxidation state: in a salt it's usually smaller, and in an alloy it also counts how the atoms share the space.", "Our own script averages the atoms' charges, and gives any maximum of the density on a bond between two like atoms of a non-metal or metalloid to those atoms.", "The remaining notes are on the crystal's structure and ground state.", "r²SCAN puts the magnetic metals Cr, Fe and Co too low in energy beside many of their compounds, so one that has been made can seem unstable, most of all where that element is among its competing phases."], "caution": "The crystal's structure or ground state is in some doubt; see the notes after the results.", "values": {"mean_charges_e": {"Fe": 0.32, "As": -0.08}, "charges_of_unlike_sites_e": {"As1": -0.11, "As2": -0.05}, "mean_basin_volumes_Å3": {"Fe": 11.4, "As": 19.1}}, "structure": {"cell": {"a": 5.389, "b": 10.97, "c": 5.931}, "sites": [["Fe", "4b", 0, 0.1787, 0.25], ["As", "8c", 0.1815, 0.1881, 0.6242], ["As", "8c", 0.2189, 0.4772, 0.7022]], "relaxed_in": "r²SCAN", "starting_structure": "a calculated one from the Alexandria database"}, "ground_state": {"method": "r²SCAN", "program": "our DFT code", "energy_above_hull_meV_per_atom": 30, "magnetic_order": "none"}, "notes_on_the_results": {"notes": ["The remaining notes are on the crystal's structure and ground state.", "Another structure of this formula, one built by analogy with a form of FeP₄, in space group C2/c, lies 13 meV per atom below the crystal.", "At its size, the gap in r²SCAN is typically 20 to 40% too narrow, by our tests, and can be under half the real one."]}, "run_times": {"this_property": ["Our DFT code, r²SCAN single point with Bader charges (10 atoms, 240 k-points): 46 s on 4 vCPUs (AMD EPYC)."]}}